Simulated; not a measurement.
{"formula": "Ru2ZrGa", "space_group": "P4/mmm", "property": "electric field gradients and quadrupole couplings", "method": {"name": "r²SCAN", "program": "dft", "known_error": "In our tests on 74 crystals, 83 quadrupole couplings of various elements lay typically 10% from the measured ones, and within 25% four times in five, though small ones can be far off."}, "notes": ["The gradients are for atoms at rest. Vzz is the tensor's principal value of largest size. A coupling is the size of eQVzz/h, for the isotope's tabulated quadrupole moment Q (Stone, IAEA, INDC(NDS)-0833, 2021)."], "caution": "Some of these results are doubtful; see the notes after them.", "structure": {"cell": {"a": 4.347, "c": 3.231}, "sites": [["Ru", "2e", 0, 0.5, 0.5], ["Zr", "1a", 0, 0, 0], ["Ga", "1c", 0.5, 0.5, 0]], "relaxed_in": "r²SCAN", "starting_structure": "a calculated one from the Open Quantum Materials Database"}, "values": {"sites": {"Ru": {"Vzz_1e21_V_per_m2": -6.83, "asymmetry": 0.29, "isotope": "101Ru", "quadrupole_coupling_size_MHz": 75.9, "highest_NQR_line_MHz": 22.4}, "Zr": {"Vzz_1e21_V_per_m2": 0.53, "asymmetry": 0.0, "isotope": "91Zr", "quadrupole_coupling_size_MHz": 2.28, "highest_NQR_line_MHz": 0.683}, "Ga": {"Vzz_1e21_V_per_m2": 3.48, "asymmetry": 0.0, "Vzz_axis": "along c", "isotope": "69Ga", "quadrupole_coupling_size_MHz": 14.4, "highest_NQR_line_MHz": 7.19}}}, "ground_state": {"method": "r²SCAN", "program": "dft", "energy_above_hull_meV_per_atom": 2, "magnetic_order": "none"}, "notes_on_the_results": {"notes": ["By Löwdin's projections, Ga's p orbital along the axis of Vzz holds 0.72 electrons, and the two across it 0.84 each on average. These counts move charge from anions to cations, so they compare only between sites with like neighbours, and to about 0.03 electron. In our tests an imbalance of under 0.2 electron followed the gradient poorly.", "At Ru and Zr, a coarser mesh of k-points may change the gradient by up to a quarter, or by 0.04 × 10²¹ V/m² where it is small."]}, "run_times": {"this_property": ["r²SCAN single point with electric field gradients (4 atoms, 15,552 k-points): 17 s on 16 vCPUs (AMD EPYC).", "r²SCAN single point with electric field gradients (4 atoms, 6,400 k-points): 24 s on 4 vCPUs (AMD EPYC).", "r²SCAN single point (4 atoms, 3,388 k-points): 18 s on 4 vCPUs (AMD EPYC).", "Together these used 7.3 vCPU-minutes."]}}